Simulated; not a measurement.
{"formula": "NaLi2IBr2", "space_group": "Cmc2_1", "property": "electric field gradients and quadrupole couplings", "method": {"name": "r²SCAN+rVV10", "program": "dft", "known_error": "In our tests on 74 crystals, 83 quadrupole couplings of various elements lay typically 10% from the measured ones, and within 25% four times in five, though small ones can be far off."}, "notes": ["The gradients are for atoms at rest. Vzz is the tensor's principal value of largest size. A coupling is the size of eQVzz/h, for the isotope's tabulated quadrupole moment Q (Stone, IAEA, INDC(NDS)-0833, 2021).", "Spin–orbit coupling is left out, which can move the gradients at and beside I. In our tests it moved some heavy elements' by next to nothing, and Bi's in Bi₂Se₃ by over half.", "The remaining notes are on the crystal's structure and ground state.", "The gap of a halide in r²SCAN+rVV10 is typically 25 to 35% too narrow, by our tests.", "With spin–orbit coupling a gap in r²SCAN+rVV10 is usually too narrow, so it needn't be nearer the real one than the gap without."], "caution": "Some of these results are doubtful; see the notes after them.", "values": {"sites": {"Na": {"Vzz_1e21_V_per_m2": -0.64, "asymmetry": 0.18, "isotope": "23Na", "quadrupole_coupling_size_MHz": 1.6, "highest_NQR_line_MHz": 0.805}, "Li": {"Vzz_1e21_V_per_m2": 0.039, "asymmetry": 0.47, "isotope": "7Li", "quadrupole_coupling_size_MHz": 0.038, "highest_NQR_line_MHz": 0.02}, "I": {"Vzz_1e21_V_per_m2": -3.07, "asymmetry": 0.83, "isotope": "127I", "quadrupole_coupling_size_MHz": 51.0, "highest_NQR_line_MHz": 13.9}, "Br": {"Vzz_1e21_V_per_m2": -2.55, "asymmetry": 0.59, "Vzz_axis": "at 83° to its shortest bond (to Li)", "isotope": "79Br", "quadrupole_coupling_size_MHz": 19.0, "highest_NQR_line_MHz": 10.1}}}, "structure": {"cell": {"a": 14.195, "b": 7.478, "c": 6.582}, "sites": [["Na", "4a", 0, 0.2013, 0], ["Li", "8b", 0.1795, 0.3461, 0.4173], ["I", "4a", 0, 0.2147, 0.5135], ["Br", "8b", 0.1855, 0.338, 0.0372]], "relaxed_in": "r²SCAN+rVV10", "starting_structure": "a calculated one from the Alexandria database"}, "ground_state": {"method": "r²SCAN+rVV10", "program": "dft", "energy_above_hull_meV_per_atom": 42, "magnetic_order": "none"}, "notes_on_the_results": {"notes": ["By Löwdin's projections, Br's p orbital along the axis of Vzz holds 1.93 electrons, and the two across it 1.92 each on average. These counts move charge from anions to cations, so they compare only between sites with like neighbours, and to about 0.03 electron. In our tests an imbalance of under 0.2 electron followed the gradient poorly.", "Where the asymmetry is near 1, Vzz's sign and axis say little."]}, "run_times": {"this_property": ["r²SCAN+rVV10 single point with electric field gradients (12 atoms, 120 k-points): 33 s on 4 vCPUs (Intel Xeon).", "r²SCAN+rVV10 single point (12 atoms, 120 k-points): 44 s on 4 vCPUs (Intel Xeon).", "Together these used 5.1 vCPU-minutes."]}}